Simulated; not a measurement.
{"formula": "La5YN6", "space_group": "C2/m", "property": "Seebeck coefficient against doping and temperature", "of": {"carriers": "holes"}, "method": {"name": "Boltzmann equation at a constant relaxation time, on r²SCAN's bands with spin–orbit coupling", "program": "The DFT code and BoltzTraP2 26.3.1", "known_error": "In our tests on 18 doped crystals with gaps under 1 eV in r²SCAN, it missed 76 measured coefficients by 24 μV/K in the median, and nine in ten by under 100."}, "notes": ["BoltzTraP2 interpolated the bands from 521 k-points that symmetry leaves distinct, and misses further points near the edges by about 1 meV.", "The undoped values hang on the gap, and the coefficient above all on the assumption that electrons and holes have the same relaxation time.", "Each mass is that of one parabolic band with as many holes and the same conductivity or Seebeck coefficient. Those are of the holes alone, and count the undoped crystal's own among them.", "The values without an axis are for grains of all orientations side by side. In so low a symmetry the axes are the conductivity's principal ones, which are found anew at each doping and temperature.", "While one sign of carrier conducts, the coefficient depends on how the relaxation time changes with energy, and not on its length. The second set of values has scattering in proportion to the density of states, which in doped crystals missed measurements by more, nearly always falling short, and sometimes had the wrong sign.", "Doping only moves the Fermi level in the static crystal's bands, which is crude at 10²¹ per cm³. Phonon drag and polarons are left out, and whether the crystal can be so doped or so heated isn't calculated."], "caution": "Some of these results are doubtful; see the notes after them.", "values": {"net_doping_per_cm3": [1e+18, 1e+19, 1e+20, 1e+21], "seebeck_coefficient_microvolt_per_K": {"300 K": [404, 342, 192, 87], "600 K": [-134, 36, 293, 149], "900 K": [-120, -98, 138, 188]}, "seebeck_coefficient_with_scattering_by_density_of_states_microvolt_per_K": {"300 K": [220, 208, 70, 21], "600 K": [-240, -194, 117, 55], "900 K": [-194, -195, -143, 68]}, "seebeck_coefficient_by_axis_microvolt_per_K": {"best conducting": {"300 K": [461, 336, 181, 87], "600 K": [-20, 161, 295, 150], "900 K": [-40, -10, 214, 191]}, "second": {"300 K": [324, 357, 213, 97], "600 K": [-194, -47, 303, 159], "900 K": [-158, -141, 90, 194]}, "third": {"300 K": [321, 346, 201, 77], "600 K": [-215, -84, 273, 131], "900 K": [-182, -170, 31, 168]}}, "conductivity_over_relaxation_time_1e18_per_ohm_m_s": {"300 K": [0.045, 0.38, 3.6, 30], "600 K": [0.97, 0.87, 3.1, 26], "900 K": [4.2, 4.0, 4.0, 22]}, "conductivity_over_relaxation_time_by_axis_1e18_per_ohm_m_s": {"best conducting": {"300 K": [0.079, 0.71, 6.5, 48], "600 K": [1.1, 1.2, 5.2, 43], "900 K": [4.8, 4.7, 5.9, 37]}, "second": {"300 K": [0.028, 0.22, 2.2, 22], "600 K": [0.93, 0.75, 2.2, 20], "900 K": [4.1, 3.9, 3.3, 17]}, "third": {"300 K": [0.028, 0.22, 2.1, 18], "600 K": [0.87, 0.68, 1.8, 14], "900 K": [3.7, 3.5, 2.7, 11]}}, "undoped_seebeck_coefficient_microvolt_per_K": {"300 K": -254, "600 K": -149, "900 K": -122}, "undoped_seebeck_coefficient_with_scattering_by_density_of_states_microvolt_per_K": {"300 K": -337, "600 K": -242, "900 K": -194}, "undoped_seebeck_coefficient_by_axis_microvolt_per_K": {"best conducting": {"300 K": -54, "600 K": -41, "900 K": -43}, "second": {"300 K": -376, "600 K": -205, "900 K": -160}, "third": {"300 K": -373, "600 K": -224, "900 K": -183}}, "undoped_conductivity_over_relaxation_time_1e18_per_ohm_m_s": {"300 K": 0.03, "600 K": 1.0, "900 K": 4.3}, "undoped_conductivity_over_relaxation_time_by_axis_1e18_per_ohm_m_s": {"best conducting": {"300 K": 0.034, "600 K": 1.1, "900 K": 4.8}, "second": {"300 K": 0.029, "600 K": 0.97, "900 K": 4.2}, "third": {"300 K": 0.028, "600 K": 0.9, "900 K": 3.8}}, "undoped_carriers_of_each_sign_per_cm3": {"300 K": 2e+17, "600 K": 7.9e+18, "900 K": 3.9e+19}, "fermi_level_below_the_valence_band_top_eV": {"300 K": [-0.08, -0.02, 0.06, 0.18], "600 K": [-0.14, -0.11, -0.01, 0.15], "900 K": [-0.17, -0.16, -0.09, 0.1]}, "conductivity_mass_in_electron_masses": {"300 K": [0.73, 0.74, 0.79, 0.95], "600 K": [0.92, 0.92, 0.94, 1.1], "900 K": [1.2, 1.2, 1.2, 1.3]}, "seebeck_mass_in_electron_masses": {"300 K": [1.4, 1.4, 1.9, 3.1], "600 K": [2.4, 2.4, 2.6, 3.0], "900 K": [2.8, 2.8, 2.8, 3.0]}, "highest_power_factor_over_relaxation_time_1e10_W_per_m_K2_s": {"300 K": 23, "600 K": 57, "900 K": 76}, "doping_at_that_power_factor_per_cm3": {"300 K": 8e+20, "600 K": 1e+21, "900 K": 1e+21}, "seebeck_coefficient_at_that_power_factor_microvolt_per_K": {"300 K": 95, "600 K": 149, "900 K": 188}, "with_a_coefficient_of_at_least_100_microvolt_per_K": {"highest_power_factor_over_relaxation_time_1e10_W_per_m_K2_s": {"300 K": 23}, "doping_at_that_power_factor_per_cm3": {"300 K": 7e+20}, "seebeck_coefficient_at_that_power_factor_microvolt_per_K": {"300 K": 102}}, "gap_of_these_bands_eV": 0.22}, "structure": {"cell": {"a": 6.42, "b": 11.121, "c": 6.408, "beta": 109.45}, "sites": [["La", "2a", 0, 0, 0], ["La", "4g", 0, 0.3361, 0], ["La", "4h", 0, 0.1673, 0.5], ["Y", "2d", 0, 0.5, 0.5], ["N", "4i", 0.2609, 0, 0.7464], ["N", "8j", 0.2417, 0.3397, 0.7436]], "relaxed_in": "r²SCAN", "starting_structure": "a calculated one from the Alexandria database"}, "ground_state": {"method": "r²SCAN", "program": "dft", "energy_above_hull_meV_per_atom": 36, "magnetic_order": "none"}, "notes_on_the_results": {"notes": ["The undoped crystal's own electrons and holes change the coefficient by 10 μV/K or more up to 10¹⁸ per cm³ at 300 K, up to 10²⁰ at 600 K and up to 10²⁰ at 900 K, and the second set's often at heavier doping and lower temperature too. Those values, of which some even have their sign reversed, hang on the gap, and on giving electrons and holes the same relaxation time. r²SCAN usually makes a gap too narrow. HSE06 gives these bands a gap of 0.74 eV.", "The bands have a gap of 0.22 eV, against a gap of 0.31 eV without spin–orbit coupling. r²SCAN puts empty f bands too low and filled ones too high, so these results would be unreliable if the narrow f bands of La lay near a band edge, which this calculation doesn't tell.", "Within 0.3 eV of their top, the valence bands have maxima at the zone-boundary point k = (0, 1, 0) (one valley), at the zone-boundary point k = (0.5, 0.5, −0.5) (2 valleys, 0.06 eV lower), at the zone-boundary point k = (0, 1, 0) (one valley, 0.09 eV lower) and at the zone-boundary point k = (0.5, 0.5, −0.5) (2 valleys, 0.12 eV lower). Here k is in the reciprocal axes of the conventional cell. Valleys with a barrier of under 15 meV between them count as one.", "The highest power factor is sought among the dopings of 10¹⁷ to 10²¹ per cm³ that give the coefficient the carriers' own sign, and leave the Fermi level within 0.5 eV of the gap. At 600 and 900 K it is still rising at one of those limits. At 300 K its coefficient is under 100 μV/K in size, so the carriers' own conduction of heat would leave a poor thermoelectric.", "The remaining notes are on the crystal's structure and ground state.", "In r²SCAN, a gap as narrow as this crystal's is often half the real one, or less."]}, "run_times": {"this_property": ["r²SCAN+SOC single point with band energies, 4 runs (12 atoms, 100 k-points): from 10 s (bands at 7 k-points) to 44 s (bands at 264 k-points) on 16 vCPUs (AMD EPYC), summing to 1.9 min.", "BoltzTraP2, band interpolation and Boltzmann transport (12 atoms, 12 bands, 521 irreducible k-points): 24 s on 4 vCPUs (Intel Xeon).", "BoltzTraP2, band interpolation and search for valleys (12 atoms, 12 bands, 521 irreducible k-points): 19 s on 4 vCPUs (Intel Xeon).", "Together these used 33 vCPU-minutes."]}}